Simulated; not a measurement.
{"series": "Hf0.5Zr0.5O2 with n Y on cation sites, n Gd on cation sites and n anion vacancies, in a cell of 32 formula units, stress-free", "what_changes": "the number n", "about": "These values are gathered from the members' own records, and the series may have further members that aren't given here. A pair of members is compared in the methods that have both. The methods disagree on it if two put it in opposite orders, each by more than any stated margin, and it's otherwise too close to tell if one is within that margin. Signs are counted likewise. A percentage is null where the mean size is within the margin. Agreement between methods doesn't show that they're right.", "quantities": [{"quantity": "the monoclinic (P2₁/c) phase's energy over the polar phase's, in meV per formula unit", "methods_and_checks": ["DFT, from structures that the learned potential PET-MAD proposed. Each semilocal functional has its own relaxations, and any other method is a single point on those of r²SCAN+rVV10. The nearest checks against measurements follow, for r²SCAN+rVV10. The tetragonal phase's energy over the monoclinic's at 0 K, against the heats of that change in hot HfO2 and ZrO2: 28% too high on 2 values (mark 30%); the change is 98% off. This missed our marks. Whether the dopants with which one lab found a high remanent polarisation (Y, La, Sr, Ba, Nd, Sm and Er) favour polar over monoclinic HfO2, at 6.25%, more than those with a low one (Al, Ga, In, Mg, Co and Ni): 42 of 42 pairs go the right way. This met our marks. The order within either group wasn't tested. Which way HfO2's phases move with more Y, Sr, Ba, Mg or Ce, against experiment: 5 of 6 go the right way. This met our marks. The wrong one is Mg's."], "members": [{"member": "n = 0 (Hf16Zr16O64)", "r²SCAN+rVV10": -38.9, "r²SCAN": -55.7, "PBEsol": -56.4, "LDA": -44.2, "HSE06": -65.6}, {"member": "n = 1 (Hf15Zr15YGdO63)", "r²SCAN+rVV10": -24.9, "r²SCAN": -43.0, "PBEsol": -43.5, "LDA": -29.7, "HSE06": -55.6}, {"member": "n = 2 (Hf14Zr14Y2Gd2O62)", "r²SCAN": -28.9, "PBEsol": -28.7, "LDA": -15.1, "HSE06": -39.3}]}, {"quantity": "the tetragonal (P4₂/nmc) phase's energy over the polar phase's, in meV per formula unit", "methods_and_checks": ["DFT, from structures that the learned potential PET-MAD proposed. Each semilocal functional has its own relaxations, and any other method is a single point on those of r²SCAN+rVV10. The nearest checks against measurements follow, for r²SCAN+rVV10. The tetragonal phase's energy over the monoclinic's at 0 K, against the heats of that change in hot HfO2 and ZrO2: 28% too high on 2 values (mark 30%); the change is 98% off. This missed our marks. Whether the dopants with which one lab found a high remanent polarisation (Y, La, Sr, Ba, Nd, Sm and Er) favour polar over monoclinic HfO2, at 6.25%, more than those with a low one (Al, Ga, In, Mg, Co and Ni): 42 of 42 pairs go the right way. This met our marks. The order within either group wasn't tested. Which way HfO2's phases move with more Y, Sr, Ba, Mg or Ce, against experiment: 5 of 6 go the right way. This met our marks. The wrong one is Mg's."], "members": [{"member": "n = 0 (Hf16Zr16O64)", "r²SCAN+rVV10": 53.9, "r²SCAN": 56.4, "PBEsol": 50.5, "LDA": 39.2, "HSE06": 54.2}, {"member": "n = 1 (Hf15Zr15YGdO63)", "r²SCAN+rVV10": 20.0, "r²SCAN": 25.4, "PBEsol": 18.4, "LDA": 2.1, "HSE06": 23.0}, {"member": "n = 2 (Hf14Zr14Y2Gd2O62)", "note": "In r²SCAN+rVV10 the tetragonal cell is nearer to the cubic phase than to the tetragonal one. Its own record lists a doubt. The cell that is listed as tetragonal is so only on average. It has distorted with the cell's own period, and only 62% of the Hf and Zr that could have eight bonds keep them. An undistorted tetragonal phase would lie higher.", "r²SCAN": -19.4, "PBEsol": -25.3, "LDA": -41.6, "HSE06": -20.5}]}, {"quantity": "the polar phase's gap, in eV", "methods_and_checks": ["DFT, from structures that the learned potential PET-MAD proposed. Each semilocal functional has its own relaxations, and any other method is a single point on those of r²SCAN+rVV10. The gap counts a defect's level. The nearest checks against measurements follow. The HSE06 gap, against a film of Hf0.5Zr0.5O2: 6% too high on 1 value (mark 10%). This met our marks."], "members": [{"member": "n = 0 (Hf16Zr16O64)", "r²SCAN+rVV10": 4.58, "r²SCAN": 4.58, "PBEsol": 4.03, "LDA": 4.05, "HSE06": 5.72}, {"member": "n = 1 (Hf15Zr15YGdO63)", "r²SCAN+rVV10": 3.77, "r²SCAN": 3.83, "PBEsol": 3.36, "LDA": 3.33, "HSE06": 4.86}, {"member": "n = 2 (Hf14Zr14Y2Gd2O62)", "r²SCAN+rVV10": 4.12, "r²SCAN": 4.16, "PBEsol": 3.7, "LDA": 3.69, "HSE06": 5.25}], "agreement": {"margin": 0.03, "all methods": {"on_each_member's_sign": {"agree": 3, "disagree": 0}, "on_each_pair's_order": {"agree": 3, "disagree": 0}}, "r²SCAN against r²SCAN+rVV10": {"on_each_member's_sign": {"agree": 3, "disagree": 0}, "on_each_pair's_order": {"agree": 3, "disagree": 0}, "mean_difference": 0.0333, "mean_absolute_difference_as_percent_of_the_mean_size": 0.8, "mean_absolute_difference_in_changes_between_members_as_percent_of_their_mean_size": 7.4}, "PBEsol against r²SCAN+rVV10": {"on_each_member's_sign": {"agree": 3, "disagree": 0}, "on_each_pair's_order": {"agree": 3, "disagree": 0}, "mean_difference": -0.46, "mean_absolute_difference_as_percent_of_the_mean_size": 11.1, "mean_absolute_difference_in_changes_between_members_as_percent_of_their_mean_size": 17.3}, "LDA against r²SCAN+rVV10": {"on_each_member's_sign": {"agree": 3, "disagree": 0}, "on_each_pair's_order": {"agree": 3, "disagree": 0}, "mean_difference": -0.467, "mean_absolute_difference_as_percent_of_the_mean_size": 11.2, "mean_absolute_difference_in_changes_between_members_as_percent_of_their_mean_size": 12.3}, "HSE06 against r²SCAN+rVV10": {"on_each_member's_sign": {"agree": 3, "disagree": 0}, "on_each_pair's_order": {"agree": 3, "disagree": 0}, "mean_difference": 1.12, "mean_absolute_difference_as_percent_of_the_mean_size": 26.9, "mean_absolute_difference_in_changes_between_members_as_percent_of_their_mean_size": 6.2}}}, {"quantity": "the barrier to uniform reversal by the tetragonal structure, in meV per formula unit", "methods_and_checks": ["DFT, from structures that the learned potential PET-MAD proposed. Each semilocal functional has its own relaxations, and any other method is a single point on those of r²SCAN+rVV10. A barrier is its top over the starting state, so it leaves out the larger climb from any lower structure on the way. Barriers have no measured values. The nearest checks against measurements follow, for r²SCAN+rVV10. The steepest slope of a uniform reversal's energy against its polarisation, on the route where it's least, against the coercive fields along c of (111) HfO2 films with Ce, Y or Zr: 7.7 times as large on 5 values (mark 50%). This missed our marks. Films switch by nuclei and moving walls."], "members": [{"member": "n = 0 (Hf16Zr16O64)", "r²SCAN+rVV10": 62.2, "r²SCAN": 61.1, "PBEsol": 59.2, "LDA": 56.9, "HSE06": 59.4}, {"member": "n = 1 (Hf15Zr15YGdO63)", "r²SCAN+rVV10": 49.6, "r²SCAN": 49.9, "PBEsol": 46.5, "LDA": 41.1, "HSE06": 47.5}, {"member": "n = 2 (Hf14Zr14Y2Gd2O62)", "note": "No value, as the reversed state relaxed to a structure nearer to the tetragonal phase."}], "agreement": {"margin": 2.0, "all methods": {"on_each_member's_sign": {"agree": 2, "disagree": 0}, "on_each_pair's_order": {"agree": 1, "disagree": 0}}, "r²SCAN against r²SCAN+rVV10": {"on_each_member's_sign": {"agree": 2, "disagree": 0}, "on_each_pair's_order": {"agree": 1, "disagree": 0}, "mean_difference": -0.4, "mean_absolute_difference_as_percent_of_the_mean_size": 1.3, "mean_absolute_difference_in_changes_between_members_as_percent_of_their_mean_size": 11.1}, "PBEsol against r²SCAN+rVV10": {"on_each_member's_sign": {"agree": 2, "disagree": 0}, "on_each_pair's_order": {"agree": 1, "disagree": 0}, "mean_difference": -3.05, "mean_absolute_difference_as_percent_of_the_mean_size": 5.5, "mean_absolute_difference_in_changes_between_members_as_percent_of_their_mean_size": 0.8}, "LDA against r²SCAN+rVV10": {"on_each_member's_sign": {"agree": 2, "disagree": 0}, "on_each_pair's_order": {"agree": 1, "disagree": 0}, "mean_difference": -6.9, "mean_absolute_difference_as_percent_of_the_mean_size": 12.3, "mean_absolute_difference_in_changes_between_members_as_percent_of_their_mean_size": 25.4}, "HSE06 against r²SCAN+rVV10": {"on_each_member's_sign": {"agree": 2, "disagree": 0}, "on_each_pair's_order": {"agree": 1, "disagree": 0}, "mean_difference": -2.45, "mean_absolute_difference_as_percent_of_the_mean_size": 4.4, "mean_absolute_difference_in_changes_between_members_as_percent_of_their_mean_size": 5.6}}}, {"quantity": "the barrier to uniform reversal across the cation planes, in meV per formula unit", "methods_and_checks": ["DFT, from structures that the learned potential PET-MAD proposed. Each semilocal functional has its own relaxations, and any other method is a single point on those of r²SCAN+rVV10. A barrier is its top over the starting state, so it leaves out the larger climb from any lower structure on the way. Barriers have no measured values. The nearest checks against measurements follow, for r²SCAN+rVV10. The steepest slope of a uniform reversal's energy against its polarisation, on the route where it's least, against the coercive fields along c of (111) HfO2 films with Ce, Y or Zr: 7.7 times as large on 5 values (mark 50%). This missed our marks. Films switch by nuclei and moving walls."], "members": [{"member": "n = 0 (Hf16Zr16O64)", "r²SCAN+rVV10": 148.2, "r²SCAN": 161.8, "PBEsol": 152.4, "LDA": 148.3, "HSE06": 181.5}, {"member": "n = 1 (Hf15Zr15YGdO63)", "r²SCAN+rVV10": 144.0, "r²SCAN": 155.4, "PBEsol": 146.3, "LDA": 143.8, "HSE06": 173.7}, {"member": "n = 2 (Hf14Zr14Y2Gd2O62)", "note": "Its own record lists a doubt. In LDA, the reversed state of the route across the cation planes relaxed to a structure nearer to the tetragonal phase.", "r²SCAN+rVV10": 166.8, "r²SCAN": 175.0, "PBEsol": 163.9, "HSE06": 191.9}], "agreement": {"margin": 2.0, "all methods": {"on_each_member's_sign": {"agree": 3, "disagree": 0}, "on_each_pair's_order": {"agree": 3, "disagree": 0}}, "r²SCAN against r²SCAN+rVV10": {"on_each_member's_sign": {"agree": 3, "disagree": 0}, "on_each_pair's_order": {"agree": 3, "disagree": 0}, "mean_difference": 11.1, "mean_absolute_difference_as_percent_of_the_mean_size": 7.2, "mean_absolute_difference_in_changes_between_members_as_percent_of_their_mean_size": 23.7}, "PBEsol against r²SCAN+rVV10": {"on_each_member's_sign": {"agree": 3, "disagree": 0}, "on_each_pair's_order": {"agree": 3, "disagree": 0}, "mean_difference": 1.2, "mean_absolute_difference_as_percent_of_the_mean_size": 2.0, "mean_absolute_difference_in_changes_between_members_as_percent_of_their_mean_size": 31.1}, "HSE06 against r²SCAN+rVV10": {"on_each_member's_sign": {"agree": 3, "disagree": 0}, "on_each_pair's_order": {"agree": 3, "disagree": 0}, "mean_difference": 29.4, "mean_absolute_difference_as_percent_of_the_mean_size": 19.2, "mean_absolute_difference_in_changes_between_members_as_percent_of_their_mean_size": 36.0}, "LDA against r²SCAN+rVV10": {"on_each_member's_sign": {"agree": 2, "disagree": 0}, "on_each_pair's_order": {"agree": 1, "disagree": 0}, "mean_difference": -0.05, "mean_absolute_difference_as_percent_of_the_mean_size": 0.1, "mean_absolute_difference_in_changes_between_members_as_percent_of_their_mean_size": 7.1}}}, {"quantity": "the barrier on the lowest free path found, in meV per formula unit", "methods_and_checks": ["DFT, from structures that the learned potential PET-MAD proposed. Each semilocal functional has its own relaxations, and any other method is a single point on those of r²SCAN+rVV10. A barrier is its top over the starting state, so it leaves out the larger climb from any lower structure on the way. On a free path the rows of atoms needn't reverse in step, so its barrier depends on the cell's size. The main method is r²SCAN+rVV10. The other methods have only the saddle that is highest in the main one. Barriers have no measured values. The nearest checks against measurements follow, for r²SCAN+rVV10. The steepest slope of a uniform reversal's energy against its polarisation, on the route where it's least, against the coercive fields along c of (111) HfO2 films with Ce, Y or Zr: 7.7 times as large on 5 values (mark 50%). This missed our marks. Films switch by nuclei and moving walls."], "members": [{"member": "n = 0 (Hf16Zr16O64)", "r²SCAN+rVV10": 56.8, "r²SCAN": 61.4, "PBEsol": 56.3, "LDA": 55.9}, {"member": "n = 1 (Hf15Zr15YGdO63)", "r²SCAN+rVV10": 42.5, "r²SCAN": 42.1, "PBEsol": 40.2, "LDA": 36.6, "HSE06": 40.1}, {"member": "n = 2 (Hf14Zr14Y2Gd2O62)", "note": "Not every route had a reversed state to search towards.", "r²SCAN+rVV10": 63.6, "r²SCAN": 66.5, "PBEsol": 62.5, "LDA": 63.6, "HSE06": 71.4}]}, {"quantity": "the polarisation that reverses by the tetragonal structure, in μC/cm²", "methods_and_checks": ["DFT, from structures that the learned potential PET-MAD proposed. Each semilocal functional has its own relaxations, and any other method is a single point on those of r²SCAN+rVV10. The nearest checks against measurements follow, for r²SCAN+rVV10. The polarisation by the tetragonal route, against spontaneous ones inferred from Y-doped HfO2 films: 12% off on 3 values (mark 20%). This met our marks. That polarisation, against √3 times the remanent one of (111) HfO2 films with Ce, Y or Zr: 2.1 times as large on 5 values (mark 20%); the changes are 46% off; 2 of 2 go the right way. This missed our marks. A remanent value counts only the part of a film that is polar and switches."], "members": [{"member": "n = 0 (Hf16Zr16O64)", "r²SCAN+rVV10": 53.8, "r²SCAN": 52.0, "PBEsol": 54.5, "LDA": 56.7}, {"member": "n = 1 (Hf15Zr15YGdO63)", "r²SCAN+rVV10": 48.8, "r²SCAN": 47.0, "PBEsol": 49.3, "LDA": 51.1}, {"member": "n = 2 (Hf14Zr14Y2Gd2O62)", "note": "No value, as the reversed state relaxed to a structure nearer to the tetragonal phase."}], "agreement": {"margin": 0.3, "all methods": {"on_each_member's_sign": {"agree": 2, "disagree": 0}, "on_each_pair's_order": {"agree": 1, "disagree": 0}}, "r²SCAN against r²SCAN+rVV10": {"on_each_member's_sign": {"agree": 2, "disagree": 0}, "on_each_pair's_order": {"agree": 1, "disagree": 0}, "mean_difference": -1.8, "mean_absolute_difference_as_percent_of_the_mean_size": 3.5, "mean_absolute_difference_in_changes_between_members_as_percent_of_their_mean_size": 0.0}, "PBEsol against r²SCAN+rVV10": {"on_each_member's_sign": {"agree": 2, "disagree": 0}, "on_each_pair's_order": {"agree": 1, "disagree": 0}, "mean_difference": 0.6, "mean_absolute_difference_as_percent_of_the_mean_size": 1.2, "mean_absolute_difference_in_changes_between_members_as_percent_of_their_mean_size": 4.0}, "LDA against r²SCAN+rVV10": {"on_each_member's_sign": {"agree": 2, "disagree": 0}, "on_each_pair's_order": {"agree": 1, "disagree": 0}, "mean_difference": 2.6, "mean_absolute_difference_as_percent_of_the_mean_size": 5.1, "mean_absolute_difference_in_changes_between_members_as_percent_of_their_mean_size": 12.0}}}, {"quantity": "the polarisation that reverses across the cation planes, in μC/cm²", "methods_and_checks": ["DFT, from structures that the learned potential PET-MAD proposed. Each semilocal functional has its own relaxations, and any other method is a single point on those of r²SCAN+rVV10. The nearest checks against measurements follow, for r²SCAN+rVV10. The polarisation by the tetragonal route, against spontaneous ones inferred from Y-doped HfO2 films: 12% off on 3 values (mark 20%). This met our marks. That polarisation, against √3 times the remanent one of (111) HfO2 films with Ce, Y or Zr: 2.1 times as large on 5 values (mark 20%); the changes are 46% off; 2 of 2 go the right way. This missed our marks. A remanent value counts only the part of a film that is polar and switches."], "members": [{"member": "n = 0 (Hf16Zr16O64)", "r²SCAN+rVV10": 67.3, "r²SCAN": 68.5, "PBEsol": 67.0, "LDA": 66.7}, {"member": "n = 1 (Hf15Zr15YGdO63)", "r²SCAN+rVV10": 66.1, "r²SCAN": 67.5, "PBEsol": 66.2, "LDA": 66.2}, {"member": "n = 2 (Hf14Zr14Y2Gd2O62)", "note": "Its own record lists a doubt. In LDA, the reversed state of the route across the cation planes relaxed to a structure nearer to the tetragonal phase.", "r²SCAN+rVV10": 69.9, "r²SCAN": 70.4, "PBEsol": 70.1}], "agreement": {"margin": 0.3, "all methods": {"on_each_member's_sign": {"agree": 3, "disagree": 0}, "on_each_pair's_order": {"agree": 3, "disagree": 0}}, "r²SCAN against r²SCAN+rVV10": {"on_each_member's_sign": {"agree": 3, "disagree": 0}, "on_each_pair's_order": {"agree": 3, "disagree": 0}, "mean_difference": 1.03, "mean_absolute_difference_as_percent_of_the_mean_size": 1.5, "mean_absolute_difference_in_changes_between_members_as_percent_of_their_mean_size": 23.7}, "PBEsol against r²SCAN+rVV10": {"on_each_member's_sign": {"agree": 3, "disagree": 0}, "on_each_pair's_order": {"agree": 3, "disagree": 0}, "mean_difference": 0.0, "mean_absolute_difference_as_percent_of_the_mean_size": 0.3, "mean_absolute_difference_in_changes_between_members_as_percent_of_their_mean_size": 13.2}, "LDA against r²SCAN+rVV10": {"on_each_member's_sign": {"agree": 2, "disagree": 0}, "on_each_pair's_order": {"agree": 1, "disagree": 0}, "mean_difference": -0.25, "mean_absolute_difference_as_percent_of_the_mean_size": 0.5, "mean_absolute_difference_in_changes_between_members_as_percent_of_their_mean_size": 58.3}}}]}